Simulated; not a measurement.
{"what": "the W 4f and O 1s XPS lines at a defect", "defect": "W in place of In", "passivant": "H", "place": "3.0 Å into the amorphous In₃GaZn₂O₈ from interface 1, amorphous In₃GaZn₂O₈ under amorphous HfO₂", "stack": "amorphous HfO₂ on amorphous In₃GaZn₂O₈", "model": "The clean cell has 260 atoms and is 11.0 × 11.0 Å in the plane. It repeats 14 Å of amorphous In₃GaZn₂O₈ and 12 Å of amorphous HfO₂, with no vacuum. The periodic stack has 14 Å of amorphous In₃GaZn₂O₈ and 12 Å of amorphous HfO₂, with two abrupt interfaces and no hydrogen. Both glasses were melted and quenched together, with walls to keep their cations from mixing, on the learned potential NEP89, and then annealed on the learned potential PET-MAD, while a restraint kept the layers from polarising along the normal. This one was chosen from 8 that r²SCAN relaxed, by their energies, gaps, built-in fields and odd coordinations. It was quenched as InGaZnO₄, and In then replaced half of the Ga, evenly in depth and on the sites with more neighbours. r²SCAN aged it by keeping whichever of 812 local disturbances lowered it, and relaxed its atoms and its period at a fixed area. The glass rearranged on that replacement, with atoms moving by up to 2.3 Å, so a site may have other neighbours than in the InGaZnO₄ stack. The disorder of so small a cell leaves a built-in field of about 0.4 V/nm in the amorphous In₃GaZn₂O₈, in r²SCAN. It is one model of many possible local structures.", "method": "XPS binding energies by ΔSCF in VASP 6.6.1, with plane waves to 420 eV and PAW potentials, in the screened hybrid HSE06, the meta-GGA r²SCAN and the GGA PBEsol, each self-consistent. A binding energy is the total energy with one core electron taken from one atom, less the ground state's, with the atoms held. The valence electrons relax about the hole. The hole is spherical and has no spin, and the other core electrons are frozen, so there are no multiplets, spin–orbit splittings, satellites or widths. The structures were relaxed beforehand in our DFT code's HSE06. The runs have the one k-point (¼, ¼, ¼). The electron leaves the cell, and the hole's periodic images are removed by this study's own solution of Komsa and Pasquarello's model, with the layers' calculated optical permittivities. That leaves a lone hole at its nearest interface, with the thick layer on each side going on for ever, and with any layer of under 8.5 Å between them as it is. No layer has free carriers. The defect has the lowest form that a search found near its site, from starts that were built by rule or proposed by learned potentials. It's named as it was built, and its bonds show what it became. Only a few of the added and near atoms have a hole. Most near ones were picked for a bond to an added atom or for the largest change of their potential in our DFT code, so they aren't typical. Each charge has the spin that a search for lower electronic states found in our DFT code, and keeps it with the hole. Of the charges that stayed at the defect, those given are up to three that HSE06 has lowest as the Fermi level crosses the upper half of the gap of amorphous In₃GaZn₂O₈, with the one at its top, and the neutral one of a bare O vacancy. None under −4 was tried, and those over +4 only for some impurities and added protons. The defect's own images are removed by that model too, with static permittivities, and its cell is lined up with the clean stack at the far atoms. The PAW files are Ga_d, H, Hf_sv_GW, In_d, O, W_sv_GW and Zn. VASP's warning from BRMIX comes once, as a charged cell's run starts from neutral atoms' densities, and is harmless there. Where mixing didn't settle, a run went on by direct minimisation, and any error from FEXCP is that first try's.", "known_errors": "Against measurements, this study's HSE06 values (r²SCAN's at metals) were off on average by 0.32 eV (28.4%) in 55 shifts of atoms at interfaces or defects (with the right sign in 50 of the 51 of 0.3 eV or more), 0.33 eV (12.1%) in 16 shifts between layers (with the right sign in 16 of the 16 of 0.3 eV or more) and 0.42 eV (42% of a typical shift of 1 eV) in 38 lines counted from another element's or from a metal's Fermi level. Our marks are 25% with nine right signs in ten for each of the first two groups, and 0.5 eV for the third. By those, the first misses. Without GeO₂'s values, whose miss led us to change Ge's PAW file, the first group was 0.29 eV (26.6%) off, and the first misses. 49 more measured values have no calculated one. A measured peak's assignment to a bonding is itself often inferred, and some were measured on another shell, as Ga's and Ge's 3d. Of the shifts in the first two groups, W's 3 were 0.08 eV (22%) off, too small; O's 12 were 0.50 eV (32.1%) off. As a test of the frozen core, HSE06's shifts between gas molecules were set against all-electron ΔSCF in PySCF: W 4f was, in one shift, 0.20 eV (5%) too large; O 1s was, on average over 15 shifts, 0.02 eV (1%) off. In r²SCAN, a cell of twice the area moved six shifts in three clean stacks by up to 0.04 eV (4% of a shift of 1 eV), and a 4 × 4 mesh of k-points by up to 0.01. A shift between two layers includes this model's interface dipole. Its error can only be judged from the band offsets, which have the functional's own error too. Over this study's defects the size checks average 0.02, 0.03 and 0.07 eV at charges 0, ±1 and ±2 (about 9, 3 and 6% of the initial-state changes), though far-reaching forms have none. At ±3 and ±4, where few have one, the correction for the defect's images averages 0.4 eV (25%). No higher charge has one, so those are the least sure. ", "notes": ["With the defect in charge +4, 12 bonds beyond the defect's own atoms have formed or broken, so the changes include a rearrangement of the stack.", "No value is given where the hole pulls an empty level under the filled ones, and draws electrons into it, which sudden photoemission need not do. That is so in r²SCAN and PBEsol for W261 in charge +4."], "conventions": "A shift is positive where the binding energy is higher, and counts from a layer's mean line in the clean stack: O 1s from that of the amorphous In₃GaZn₂O₈ and O 1s from that of the amorphous HfO₂. A mean line is that of the layer's regular inner atoms, with their mean initial state and the mean screening of up to three of them. A shift's initial-state part is that of the core's Kohn–Sham level in the ground state, and its final-state part is the rest, which comes from how the hole is screened. Where both layers have an element, each atom's shift counts from the layer in which it lies. No shift between the two layers is given, since this model's interface dipole is probably far from a real stack's. Each binding energy is calculated as a difference from the same line in a gas, and put on an absolute scale by the measured W 4f₇/₂ at 37.92 eV in W(CO)₆ (as given in Chen, Lawrence Berkeley Laboratory preprint LBL-11443, 1980) and O 1s at 539.9 eV in H₂O (as given in Huang, J. Chem. Theory Comput., 20, 7990, 2024). A shift uses no measured value. The valence edge of amorphous In₃GaZn₂O₈ is its bulk's, at the layer's middle in the clean stack, in each functional's own bands, and a crystal's includes spin–orbit coupling. Its distance from this cell's last filled level is our DFT code's, with r²SCAN's for PBEsol. A measurement from the Fermi level is higher by that level's height over the edge. An IAO charge is an atom's charge in our DFT code's intrinsic atomic orbitals, in HSE06, without the hole. Atoms keep their numbers in the clean stack. A depth counts from the plane that divides two layers, which an interface's own atoms can lie on either side of. Interface 1 is amorphous In₃GaZn₂O₈ under amorphous HfO₂. Interface 2 is amorphous In₃GaZn₂O₈ over amorphous HfO₂. Added atoms follow the last. A change is an atom's binding energy with the defect, less its own in the clean stack. Places in Å count from the defect's centre, with z across the layers.", "mean_lines_of_the_clean_stack": [{"line": "O 1s", "layer": "amorphous In₃GaZn₂O₈", "inner_atoms": 45, "of_which_a_hole_counts_in_the_mean": 3, "shift_eV": "the zero", "O 1s binding energy from the valence edge of amorphous In₃GaZn₂O₈, eV": {"HSE06": 527.84, "r²SCAN": 528.68, "PBEsol": 529.04}, "standard_deviation_of_their_initial_state_shifts_in_PBEsol_eV": 0.3, "slope_of_the_layer's_initial_state_shifts_along_z_in_PBEsol_eV_per_nm": -0.44, "part of the line that is screening by the other layers, in the continuum model, eV": 0.0}, {"line": "O 1s", "layer": "amorphous HfO₂", "inner_atoms": 43, "of_which_a_hole_counts_in_the_mean": 3, "shift_eV": "the zero", "standard_deviation_of_their_initial_state_shifts_in_PBEsol_eV": 0.28, "slope_of_the_layer's_initial_state_shifts_along_z_in_PBEsol_eV_per_nm": 0.06, "part of the line that is screening by the other layers, in the continuum model, eV": 0.0}], "the_same_atoms_in_the_clean_stack": [{"atom": "O260", "place": "6.0 Å into the amorphous In₃GaZn₂O₈ from interface 1", "bonds_angstrom": {"Ga16": 1.846, "Zn42": 2.065, "In9": 2.117}, "bond_angles_degrees": [105, 116, 131], "iao_charge": -0.95, "O 1s shift, eV": {"HSE06": -0.18, "r²SCAN": -0.16, "PBEsol": -0.18}, "parts_of_PBEsol's_shift_eV": {"initial_state": -0.08, "final_state": -0.1}}, {"atom": "O250", "place": "2.7 Å into the amorphous In₃GaZn₂O₈ from interface 1", "bonds_angstrom": {"Ga19": 1.87, "In5": 2.017, "In9": 2.315}, "bond_angles_degrees": [98, 102, 115], "iao_charge": -0.8, "O 1s shift, eV": {"HSE06": -0.01, "r²SCAN": -0.01, "PBEsol": -0.02}, "parts_of_PBEsol's_shift_eV": {"initial_state": 0.15, "final_state": -0.17}}], "with_the_defect": [{"charge": "+4", "net_spin_moment_mu_B": 0, "Fermi levels at which our DFT code's HSE06 has it lowest of the charges that stayed at the defect, in eV over the valence edge of amorphous In₃GaZn₂O₈ where that layer comes nearest, in a gap of 2.26 eV": [0.0, 2.26], "place": "4.5 Å into the amorphous In₃GaZn₂O₈ from interface 1", "new_bonds_angstrom": {"In15–O109": 2.1, "Zn47–O119": 2.19, "O105–W261": 1.86, "O191–W261": 2.2, "O195–W261": 1.83, "O218–W261": 1.83, "O249–W261": 2.2, "O250–W261": 1.78, "O260–H262": 0.97}, "broken_bonds_angstrom": {"In3–O105": 2.72, "In9–O250": 2.93, "In15–O195": 3.1, "In15–O218": 3.67, "Ga20–O218": 2.9, "Zn42–O260": 2.55, "Zn45–O188": 2.92, "Zn47–O105": 2.92, "O109–Hf147": 3.1, "Hf143–O195": 3.11}, "atoms_with_a_hole": [{"atom": "W261", "which": "added", "place": "3.0 Å into the amorphous In₃GaZn₂O₈ from interface 1", "bonds_angstrom": {"O250": 1.781, "O195": 1.83, "O218": 1.832, "O105": 1.857, "O191": 2.204, "O249": 2.205}, "iao_charge": 2.02, "W 4f₇/₂ binding energy from the valence edge of amorphous In₃GaZn₂O₈, eV": {"HSE06": 34.1}}, {"atom": "O260", "which": "bonded to the added H", "place": "6.3 Å into the amorphous In₃GaZn₂O₈ from interface 1", "bonds_angstrom": {"H262": 0.97, "Ga16": 1.9, "In9": 2.211}, "bond_angles_degrees": [105, 112, 118], "iao_charge": -0.79, "O 1s shift, eV": {"HSE06": 2.74, "r²SCAN": 2.67, "PBEsol": 2.37}, "parts_of_PBEsol's_shift_eV": {"initial_state": 1.68, "final_state": 0.69}, "change_eV": {"HSE06": 2.92, "r²SCAN": 2.82, "PBEsol": 2.55}, "parts_of_PBEsol's_change_eV": {"initial_state": 1.76, "final_state": 0.79}}, {"atom": "O250", "which": "bonded to the added W", "place": "2.4 Å into the amorphous In₃GaZn₂O₈ from interface 1", "bonds_angstrom": {"W261": 1.781, "Ga19": 1.901}, "bond_angles_degrees": [133], "iao_charge": -0.64, "O 1s shift, eV": {"HSE06": 1.71, "r²SCAN": 1.63, "PBEsol": 1.44}, "parts_of_PBEsol's_shift_eV": {"initial_state": 1.54, "final_state": -0.1}, "change_eV": {"HSE06": 1.72, "r²SCAN": 1.64, "PBEsol": 1.47}, "parts_of_PBEsol's_change_eV": {"initial_state": 1.4, "final_state": 0.07}}], "near_atoms_angstrom": {"O105": [1.15, -0.56, 0.19], "W261": [-0.18, -0.21, 1.44], "H262": [0.18, 0.21, -1.45], "O218": [-1.59, 0.47, 0.5], "O260": [-0.58, 0.66, -1.85], "O249": [-0.99, -1.96, 0.38], "O250": [0.15, 1.44, 2.02], "Zn42": [-2.26, -0.98, -0.86], "In9": [-1.02, 2.36, -0.51], "O121": [1.26, 2.78, -0.15], "O191": [1.54, -0.85, 2.67], "O195": [-1.06, -0.97, 2.86], "In26": [3.17, -0.53, 1.17], "Ga16": [-0.28, 1.03, -3.69], "Zn47": [2.98, -1.62, -1.82], "In2": [-1.71, -2.88, 2.19], "O123": [0.18, -0.62, -4.25], "Ga11": [1.18, -2.49, 3.51], "O122": [1.04, 2.31, -3.71]}, "PBEsol's initial-state changes of the near atoms' lines, with no hole, eV": {"O105 1s": 1.17, "O218 1s": 1.66, "O260 1s": 1.76, "O249 1s": 0.71, "O250 1s": 1.4, "Zn42 2p": 1.22, "In9 3d": 0.9, "O121 1s": 1.01, "O191 1s": 0.58, "O195 1s": 1.03, "In26 3d": 0.9, "Ga16 2p": 0.74, "Zn47 2p": 0.75, "In2 3d": 0.5, "O123 1s": 0.63, "Ga11 2p": 0.47, "O122 1s": 0.61}}], "agreement_of_the_functionals_on_the_changes": {"margin": 0.1, "all methods": {"on_each_atom's_sign": {"agree": 2, "disagree": 0}, "on_each_pair's_order": {"agree": 1, "disagree": 0}}, "r²SCAN against HSE06": {"on_each_atom's_sign": {"agree": 2, "disagree": 0}, "on_each_pair's_order": {"agree": 1, "disagree": 0}, "mean_difference": -0.09, "mean_absolute_difference_as_percent_of_the_mean_size": 3.9, "mean_absolute_difference_in_changes_between_atoms_as_percent_of_their_mean_size": 1.7}, "PBEsol against HSE06": {"on_each_atom's_sign": {"agree": 2, "disagree": 0}, "on_each_pair's_order": {"agree": 1, "disagree": 0}, "mean_difference": -0.31, "mean_absolute_difference_as_percent_of_the_mean_size": 13.4, "mean_absolute_difference_in_changes_between_atoms_as_percent_of_their_mean_size": 10.0}}, "median minutes for one hole on 32 CPUs, with each functional starting from the last one's orbitals": {"PBEsol": 11.8, "r²SCAN": 9.5, "HSE06": 156.3}, "run_times": ["single points of the ground state in VASP, in PBEsol, then r²SCAN, then HSE06, 2 runs (260 to 261 atoms): 9,283 to 9,295 s each on 32 vCPUs (AMD EPYC).", "single points with a core hole in VASP, in PBEsol, then r²SCAN, then HSE06, 11 runs (260 to 261 atoms): 4,850 to 19,047 s each on 32 vCPUs (AMD EPYC, Intel Xeon).", "single points with a core hole in VASP, in PBEsol, then r²SCAN (261 atoms): 6,352 s on 32 vCPUs (AMD EPYC)."]}